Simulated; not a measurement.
{"formula": "Sr2NpHfS6", "space_group": "P2_1/c", "property": "orbital make-up of the electronic states", "method": {"name": "r²SCAN, with Löwdin's projections of the states", "program": "our DFT code", "known_error": "In our tests on 61 crystals, our DFT code and VASP agreed within 0.05 eV on a centre and 1 point on a share nine times in ten, but another choice of orbitals often changes a share by 10 to 60% of itself, and typically moves a centre by 0.1 eV, or by 0.3 for an early metal's d and 0.7 for a metal's p."}, "notes": ["Our DFT code projects the states on free atoms' orbitals, made orthogonal by Löwdin's method, and our own script averages over energy, so counts and shares are approximate.", "A shell's centre is the mean energy of the middle 80% of its filled states, over all its element's atoms, and its marks are the means around their 10% and 90% points. Its count includes its share of the bonds, so a formally empty shell has one too.", "In reality the 5f states of Np are much changed by spin–orbit coupling and by correlation, which are left out, so their figures are only a rough guide.", "The shares of the highest filled and the lowest empty state are means over any states that are degenerate with them. Those within 0.3 eV can differ, since a flatter band nearby can outweigh that state.", "The rest of the states lies in shells that aren't named, such as most elements' outer s, or in no orbital, as between the atoms. Most metals' empty p shells aren't projected on, so their neighbours' counts and shares take in part of that weight.", "The empty d shell of Sr is projected on for the shares, and not for the counts.", "The d shells of Sr and Np are wide enough to take in part of the neighbours' states, so their weight in the filled states can be too high.", "These states are calculated without spin–orbit coupling, which would split Hf 5d.", "The remaining notes are on the crystal's structure and ground state.", "A partly filled 5f shell has several states in r²SCAN, and a calculation can end in one that is up to 0.1 eV per atom above the lowest, with another gap and another ranking of the magnetic orders.", "The ground state's moments on neptunium are the spins alone, without the orbital moments that spin–orbit coupling brings. The real moments on neptunium, and their order, may be quite different, or they may vanish.", "r²SCAN puts the filled 5f levels of neptunium too high and the empty ones too low, so the real gap may be much wider than r²SCAN's.", "With spin–orbit coupling a gap in r²SCAN is usually too narrow, so it needn't be nearer the real one than the gap without.", "r²SCAN can choose the wrong magnetic order, or give one to a crystal that really has none."], "caution": "The crystal's structure or ground state is in some doubt; see the notes after the results.", "values": {"filled_shells": {"Np 6d": {"electrons_per_atom": 2.4, "centre_eV": null, "lower_mark_eV": null, "upper_mark_eV": -1.4}, "Np 5f": {"electrons_per_atom": 3.9, "centre_eV": -0.7, "lower_mark_eV": -2.0, "upper_mark_eV": -0.2}, "Hf 5d": {"electrons_per_atom": 2.6, "centre_eV": null, "lower_mark_eV": null, "upper_mark_eV": -1.7}, "S 3p": {"electrons_per_atom": 4.9, "centre_eV": -2.04, "lower_mark_eV": -3.6, "upper_mark_eV": -0.8}}, "shares_within_0.3_eV_of_the_valence_band_top_percent": {"Np 5f": 67, "S 3p": 28, "Sr 4d": 2, "Hf 5d": 1, "the rest": 1}, "shares_within_0.3_eV_of_the_conduction_band_bottom_percent": {"Np 5f": 76, "S 3p": 11, "Hf 5d": 7, "Sr 4d": 2, "Np 6d": 1, "the rest": 3}, "shares_of_the_highest_filled_state_percent": {"Np 5f": 55, "S 3p": 40, "Sr 4d": 3, "Hf 5d": 1, "the rest": 1}, "shares_of_the_lowest_empty_state_percent": {"Np 5f": 80, "Hf 5d": 8, "S 3p": 7, "Sr 4d": 2, "the rest": 4}}, "structure": {"cell": {"a": 6.857, "b": 7.278, "c": 12.041, "beta": 124.21}, "sites": [["Sr", "4e", 0.2767, 0.0783, 0.7514], ["Np", "2a", 0, 0, 0], ["Hf", "2d", 0.5, 0, 0.5], ["S", "4e", 0.1523, 0.0281, 0.2575], ["S", "4e", 0.2524, 0.69, 0.0536], ["S", "4e", 0.3698, 0.2035, 0.0551]], "relaxed_in": "r²SCAN", "starting_structure": "a calculated one from the Alexandria database"}, "ground_state": {"method": "r²SCAN", "program": "our DFT code", "energy_above_hull_meV_per_atom": 9, "magnetic_order": "antiferromagnetic"}, "notes_on_the_results": {"notes": ["Part of Np 6d lies far down, among the s bands, which pull its lower mark down to −11.9 eV, and can pull its centre too, which comes out at −4.32 eV, so neither is given as a value.", "Part of Hf 5d lies far down, among the s bands, which pull its lower mark down to −11.4 eV, and can pull its centre too, which comes out at −3.70 eV, so neither is given as a value.", "Energies are from the valence-band top, and states are counted down to −12 eV, or −17 for Np 6d, Hf 5d and S 3p. A shell may have gaps between its marks, so its centre is a mean and needn't be a level. Weight in a distant band can pull a mark far out, and the centre too.", "The remaining notes are on the crystal's structure and ground state.", "The ground state's band edges weren't searched for again with spin–orbit coupling, so its gap with that may be too wide."]}, "run_times": {"this_property": ["Our DFT code, r²SCAN single point with density of states, 2 runs (40 atoms, 36 k-points, 200-point k-mesh for the density of states, spin-polarised): 7.2 to 12 min each on 16 vCPUs (Intel Xeon).", "Of these, the runs added for the analysis of the shells (methods run: r²SCAN) used 1.9 vCPU-hours.", "Of these, the runs added for the analysis of the band edges (methods run: r²SCAN) used 3.1 vCPU-hours.", "A calculation may also rest on runs that weren't added for it."]}}